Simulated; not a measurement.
{"formula": "CsNp(PO4)2", "space_group": "P-3", "property": "band gap", "method": {"name": "HSE06, without phonons or spin–orbit coupling", "program": "dft", "known_error": "We have no test on such magnets, and in our tests on four magnetic dioxides of actinides HSE06 missed the measured gap by 0.3 eV on average."}, "notes": ["The least direct gap is taken within one spin.", "Spin–orbit coupling, which is left out, splits a partly filled f shell, and may change this gap markedly.", "The remaining notes are on the crystal's structure and ground state.", "A partly filled 5f shell has several states in r²SCAN, and a calculation can end in one that is up to 0.1 eV per atom above the lowest, with another gap and another ranking of the magnetic orders.", "The ground state's moments on neptunium are the spins alone, without the orbital moments that spin–orbit coupling brings. The real moments on neptunium, and their order, may be quite different, or they may vanish.", "r²SCAN puts the filled 5f levels of neptunium too high and the empty ones too low, so the real gap may be much wider than r²SCAN's, as it was by 1.5 to 2 eV in our tests of three dioxides.", "r²SCAN can choose the wrong magnetic order, or give one to a crystal that really has none."], "caution": "The crystal's structure or ground state is in some doubt; see the notes after the results.", "values": {"band_gap_eV": 3.07, "gap_type": "indirect, but nearly direct", "valence_top_at": "Γ", "conduction_bottom_at": "L", "least_direct_gap_eV": 3.1, "least_direct_gap_at": "M", "band_gap_with_spin_orbit_eV": null}, "structure": {"cell": {"a": 5.152, "c": 9.199}, "sites": [["Cs", "1a", 0, 0, 0], ["Np", "1b", 0, 0, 0.5], ["P", "2d", "1/3", "2/3", 0.2944], ["O", "2d", "1/3", "2/3", 0.1335], ["O", "6g", 0.0807, 0.366, 0.3607]], "relaxed_in": "r²SCAN", "starting_structure": "a calculated one from the Open Quantum Materials Database"}, "ground_state": {"method": "r²SCAN", "program": "dft", "energy_above_hull_meV_per_atom": 12, "band_gap_eV": 1.22, "band_gap_with_spin_orbit_eV": 0.95, "magnetic_order": "ferromagnetic", "kind_of_order_is_decided_in_this_method": false}, "notes_on_the_results": {"notes": ["Both edges belong to the majority spin.", "HSE06 with spin–orbit coupling isn't set up here for magnets. The change that the coupling makes in r²SCAN would leave a gap of 2.81 eV, but what it does to this partly filled shell there needn't hold in HSE06.", "The remaining notes are on the crystal's structure and ground state.", "The magnetic order is undecided, since the lowest states are too close to rank with confidence.", "A run with spin–orbit coupling can settle in several states, so it was started both afresh and from the saved density of a run without the coupling. The start from the density gives the values with the coupling, since it ended 189 meV per Np atom below the fresh start, which had a gap of 0.13 eV. These starts can't rule out a still lower state. Each run that read the density was on the DFT code, and its time includes a repeat of the run that saved it."]}, "run_times": {"this_property": ["HSE06 single point with band energies, 2 runs (12 atoms, 36 k-points, bands at 2 k-points, spin-polarised): 87 to 99 s each on 16 vCPUs (Intel Xeon).", "PBEsol+U single point, 2 runs (12 atoms, 18 k-points, spin-polarised): 9 to 10 s each on 4 vCPUs (Intel Xeon).", "PBEsol+U search for the lowest filling of the orbitals (12 atoms, 18 k-points, spin-polarised, light settings): 28 s on 4 vCPUs (Intel Xeon).", "Together these used 53 vCPU-minutes."]}}